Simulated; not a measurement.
{"formula": "Na3IrCl6", "space_group": "P2_1/c", "property": "orbital make-up of the electronic states", "method": {"name": "r²SCAN, with Löwdin's projections of the states", "program": "our DFT code", "known_error": "In our tests on 61 crystals, our DFT code and VASP agreed within 0.05 eV on a centre and 1 point on a share nine times in ten, but another choice of orbitals often changes a share by 10 to 60% of itself, and typically moves a centre by 0.1 eV, or by 0.3 for an early metal's d and 0.7 for a metal's p."}, "notes": ["Our DFT code projects the states on free atoms' orbitals, made orthogonal by Löwdin's method, and our own script averages over energy, so counts and shares are approximate.", "A shell's centre is the mean energy of the middle 80% of its filled states, over all its element's atoms, and its marks are the means around their 10% and 90% points. Its count includes its share of the bonds, so a formally empty shell has one too.", "Energies are from the valence-band top, and states are counted down to −12 eV, or −17 for Cl 3p. A shell may have gaps between its marks, so its centre is a mean and needn't be a level. Weight in a distant band can pull a mark far out, and the centre too.", "The shares of the highest filled and the lowest empty state are means over any states that are degenerate with them. Those within 0.3 eV can differ, since a flatter band nearby can outweigh that state.", "The rest of the states lies in shells that aren't named, such as most elements' outer s, or in no orbital, as between the atoms. Most metals' empty p shells aren't projected on, so their neighbours' counts and shares take in part of that weight.", "These states are calculated without spin–orbit coupling, which would split Ir 5d.", "The remaining notes are on the crystal's structure and ground state.", "In our tests on compounds of Rh, Ir, Pd, Pt or Au with oxygen or a halogen, the gap in r²SCAN was typically 30 to 50% narrower than HSE06's, which may itself be too wide.", "With spin–orbit coupling a gap in r²SCAN is usually too narrow, so it needn't be nearer the real one than the gap without."], "values": {"filled_shells": {"Ir 5d": {"electrons_per_atom": 7.4, "centre_eV": -2.19, "lower_mark_eV": -5.1, "upper_mark_eV": -0.2}, "Cl 3p": {"electrons_per_atom": 5.5, "centre_eV": -3.08, "lower_mark_eV": -5.0, "upper_mark_eV": -1.5}}, "shares_within_0.3_eV_of_the_valence_band_top_percent": {"Ir 5d": 63, "Cl 3p": 35, "the rest": 2}, "shares_within_0.3_eV_of_the_conduction_band_bottom_percent": {"Ir 5d": 53, "Cl 3p": 37, "the rest": 10}, "shares_of_the_highest_filled_state_percent": {"Ir 5d": 61, "Cl 3p": 39, "the rest": 1}, "shares_of_the_lowest_empty_state_percent": {"Ir 5d": 53, "Cl 3p": 33, "the rest": 14}}, "structure": {"cell": {"a": 6.589, "b": 6.997, "c": 11.669, "beta": 124.19}, "sites": [["Na", "2a", 0, 0, 0], ["Na", "4e", 0.2162, 0.0873, 0.7479], ["Ir", "2d", 0.5, 0, 0.5], ["Cl", "4e", 0.1452, 0.1734, 0.4379], ["Cl", "4e", 0.2708, 0.7131, 0.4314], ["Cl", "4e", 0.4047, 0.0455, 0.2737]], "relaxed_in": "r²SCAN", "starting_structure": "a calculated one from the Alexandria database"}, "ground_state": {"method": "r²SCAN", "program": "our DFT code", "energy_above_hull_meV_per_atom": 26, "magnetic_order": "none"}, "run_times": {"this_property": ["Our DFT code, r²SCAN single point with density of states (20 atoms, 48 k-points, 432-point k-mesh for the density of states): 45 s on 16 vCPUs (Intel Xeon)."]}}